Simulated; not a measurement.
{"formula": "(C2H5N4)(NO3)", "space_group": "Cc", "property": "band gap", "method": {"name": "HSE06, without phonons or spin–orbit coupling, but for the values that name the coupling", "program": "dft", "known_error": "In our tests on crystals of molecules or rare-gas atoms, HSE06's gap was 2 to 4.6 eV narrower than our G₀W₀'s and 3.8 narrower than one measured band gap, though 0.3 above one edge of absorption."}, "notes": ["The nitrate ion also absorbs light near 4.1 eV, by an excitation within the ion, which a band gap leaves out (in water at 303 nm: Holliman et al., 2017, Sci. Rep. 7, 11105).", "Coordinates of k are in the reciprocal axes of the conventional cell."], "structure": {"cell": {"a": 9.526, "b": 5.01, "c": 11.626, "beta": 97.23}, "sites": [["C", "4a", 0, 0.1442, 0], ["C", "4a", 0.1917, 0.1788, 0.9176], ["H", "4a", 0.05, 0.4863, 0.1042], ["H", "4a", 0.109, 0.2516, 0.315], ["H", "4a", 0.2683, 0.1394, 0.8591], ["H", "4a", 0.3981, 0.419, 0.5218], ["H", "4a", 0.4518, 0.3916, 0.7864], ["O", "4a", 0.3012, 0.3041, 0.2653], ["O", "4a", 0.3134, 0.0664, 0.6692], ["O", "4a", 0.4904, 0.212, 0.1876], ["N", "4a", 0.023, 0.185, 0.3512], ["N", "4a", 0.0708, 0.0338, 0.9196], ["N", "4a", 0.0776, 0.3461, 0.0437], ["N", "4a", 0.1982, 0.3705, 0.9943], ["N", "4a", 0.3667, 0.1476, 0.2069]], "relaxed_in": "r²SCAN+rVV10", "starting_structure": "a measured one from the Crystallography Open Database"}, "values": {"band_gap_eV": 5.46, "gap_type": "indirect", "valence_top_at": "Γ", "conduction_bottom_at": "zone-boundary point k = (0.5, 0.5, −0.5)", "least_direct_gap_eV": 5.54, "least_direct_gap_at": "zone-boundary point k = (0.5, 0.5, −0.5)", "band_gap_with_spin_orbit_eV": 5.46}, "ground_state": {"method": "r²SCAN+rVV10", "program": "dft", "energy_above_hull_meV_per_atom": 498, "band_gap_eV": 4.0, "magnetic_order": "none"}, "notes_on_the_results": {"notes": ["Spin–orbit coupling doesn't change the gap in r²SCAN on this structure, and so is taken not to change HSE06's.", "The remaining notes are on the crystal's structure and ground state.", "Its volume ends 8% smaller than in the measured structure from which it began. The calculation leaves out thermal and zero-point expansion."]}, "run_times": {"this_property": ["HSE06 single point with band energies (30 atoms, 24 k-points, bands at 3 k-points): 20 s on 16 vCPUs (AMD EPYC).", "r²SCAN single point (30 atoms, 50 k-points): 13 s on 4 vCPUs (Intel Xeon).", "r²SCAN single point (30 atoms, 160 k-points): 16 s on 16 vCPUs (Intel Xeon).", "r²SCAN single point with band energies, 2 runs (30 atoms, 50 k-points): 10 s (bands at 78 k-points) and 13 s (bands at 28 k-points) on 16 vCPUs.", "r²SCAN+SOC single point with band energies (30 atoms, 50 k-points, with a search for the band edges over many further k-points): 53 s on 16 vCPUs (Intel Xeon).", "Together these used 31 vCPU-minutes.", "Of these, the runs added for a study of the band edges with spin–orbit coupling (methods run: r²SCAN, r²SCAN+SOC) used 25 vCPU-minutes.", "A calculation may also rest on runs that weren't added for it."]}}